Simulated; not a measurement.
{"formula": "Ce2YTiN5", "space_group": "Cmc2_1", "property": "spin–orbit splittings at the band edges", "method": {"name": "r²SCAN with spin–orbit coupling", "program": "dft", "known_error": "In our tests on 11 semiconductors with no atom heavier than tellurium, r²SCAN's split-off energies were typically 5% under the measured ones (in Carrier and Wei, arXiv:cond-mat/0403409), while its gaps are usually too narrow, and its spin splittings have had only one test against measurement (Sakano et al., arXiv:1205.3005)."}, "notes": ["The bands, and so the gap, were made self-consistent with spin–orbit coupling, with no atom moved.", "Coordinates of k are in the reciprocal axes of the conventional cell.", "The remaining notes are on the crystal's structure and ground state.", "The gap in r²SCAN is typically 20 to 30% too narrow, by our tests."], "caution": "Some of these results are doubtful; see the notes after them.", "structure": {"cell": {"a": 3.487, "b": 13.497, "c": 11.098}, "sites": [["Ce", "4a", 0, 0.127, 0], ["Ce", "4a", 0, 0.1322, 0.4638], ["Y", "4a", 0, 0.2297, 0.7219], ["Ti", "4a", 0, 0.4964, 0.2244], ["N", "4a", 0, 0.0564, 0.6706], ["N", "4a", 0, 0.2816, 0.0667], ["N", "4a", 0, 0.2862, 0.3667], ["N", "4a", 0, 0.3842, 0.6364], ["N", "4a", 0, 0.4683, 0.8929]], "relaxed_in": "r²SCAN", "starting_structure": "a calculated one from the Alexandria database"}, "values": {"r²SCAN_gap_without_the_coupling_eV": 1.3, "r²SCAN_gap_with_the_coupling_eV": 1.25, "valence_top_at": "zone-boundary point k = (0.5, 0.5, 0)", "conduction_bottom_at": "near k = (0, 0.67, 0)", "valence_spin_splitting_meV": 0, "valence_spin_splitting_coefficient_α_eV_Å": 0.09, "conduction_spin_splitting_meV": 8}, "ground_state": {"method": "r²SCAN", "program": "dft", "energy_above_hull_meV_per_atom": 81, "magnetic_order": "none"}, "notes_on_the_results": {"notes": ["r²SCAN's gap with the coupling, 1.25 eV, is well under HSE06's with spin–orbit coupling, 2.21, which can make the spin splittings many times too large.", "Without the coupling, neither edge is a threefold level that lies clear of the other bands, so no split-off energy is given.", "Spins at the valence edge: the band's two branches lie within 1 meV of each other. Near the zone-boundary point k = (0.5, 0.5, 0) they part by 2αk, with a linear coefficient α of 0.09 eV Å roughly along [3 −1 0], under 0.05 roughly along [3 1 0], and next to nothing at right angles to both. The spins keep mostly to one axis, along [2 3 0]. Their component along it makes up 92% of their squared length, with each direction of k weighted by its splitting squared. The points that are equivalent to it, or nearly, have other axes, and over them all the share is 89%. Rashba's pattern makes up 55% of the spins' squared length, with the same weights.", "Spins at the conduction edge: the band's two branches lie 8.5 meV apart. The edge lies 0.155 Å⁻¹ from the zone-boundary point k = (0, 1, 0), where time reversal makes them meet, and 6.1 meV lower than the band there. Near that point they part by 2αk, with α of 0.11 eV Å along [1 0 0], under 0.05 along [0 1 0], and next to nothing at right angles to both. But the edge lies in a direction in which they part far less, so it has been moved by something else, and no linear coefficient describes it."]}, "run_times": {"this_property": ["r²SCAN+SOC single point with band energies (18 atoms, 40 k-points, with a search for the band edges over many further k-points): 1.7 min on 16 vCPUs (Intel Xeon)."]}}